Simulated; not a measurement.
{"formula": "La5AuTe4", "space_group": "I4/m", "property": "plasma frequency and Fermi velocity", "method": {"name": "r²SCAN+rVV10", "program": "The DFT code and BoltzTraP2 26.3.1", "known_error": "In our tests on 28 metals, its plasma frequencies missed the measured ones by 13% in the median and were mostly too high, most of all in the magnets Fe and FeSn, at 1.7 and 2.6 times the measured."}, "notes": ["BoltzTraP2 interpolated the bands from 644 irreducible k-points. The sums over the Fermi surface are at 300 K, without spin–orbit coupling. The plasma frequency is Drude's, unscreened. All electrons are taken to have one mean free path λ, which isn't calculated. Correlations that make electrons heavier are left out."], "values": {"plasma_frequency_eV": 1.64, "rms_fermi_velocity_1e5_m_per_s": 2.96, "resistivity_times_mean_free_path_1e-16_ohm_m2": 56.6, "lowest_plasma_frequency_eV": 1.11, "highest_plasma_frequency_eV": 1.86, "resistivity_times_mean_free_path_along_best_axis_1e-16_ohm_m2": 45.9, "resistivity_times_mean_free_path_along_worst_axis_1e-16_ohm_m2": 107}, "structure": {"cell": {"a": 10.124, "c": 6.449}, "sites": [["La", "2a", 0, 0, 0], ["La", "8h", 0.2134, 0.4017, 0], ["Au", "2b", 0, 0, 0.5], ["Te", "8h", 0.0932, 0.696, 0]], "relaxed_in": "r²SCAN+rVV10", "starting_structure": "a calculated one from the Alexandria database"}, "ground_state": {"method": "r²SCAN+rVV10", "program": "dft", "energy_above_hull_meV_per_atom": 8, "magnetic_order": "none"}, "notes_on_the_results": {"notes": ["The plasma frequency is 1.86 eV in the ab plane and 1.11 along c, with a root mean square of 1.64. On their own k-mesh, these sums have 0.39 states per eV and atom at the Fermi level.", "The resistivity times λ is 45.9 × 10⁻¹⁶ Ω m² in the ab plane and 107 along c, with a harmonic mean of 56.6."]}, "run_times": {"this_property": ["r²SCAN+rVV10 single point with band energies, 7 runs (10 atoms, 160 k-points): from 13 s (bands at 42 k-points) to 51 s (bands at 644 k-points) on 16 vCPUs (AMD EPYC), summing to 3.5 min.", "BoltzTraP2, band interpolation and Boltzmann transport, 4 runs (10 atoms, 7 bands): from 2 s (42 irreducible k-points) to 4 s (644 irreducible k-points) on 4 vCPUs (AMD EPYC), summing to 12 s.", "Together these used 57 vCPU-minutes."]}}